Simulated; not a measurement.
{"formula": "BaBi2B4O10", "space_group": "P2_1/c", "property": "point defect", "of": {"defect": "Sn on Bi's site", "site": ["Bi", "4e", 0.273, 0.6493, 0.6283]}, "method": {"name": "r²SCAN supercell at one k-point, searched from several starting structures in PBEsol, relaxed in VASP, given its energies by single points in our DFT code, corrected for its size, and set against HSE06's band edges", "program": "VASP 6.6.1 for the supercells' structures, with our DFT code for their energies, our DFT code for the band edges and the permittivity, and pydefect 0.10.1 for the correction", "known_error": "Twenty donors' levels were 0.15 eV from measured ones on average, but the seven deeper than 0.1 eV were 0.4 off and the worst 1.4; formation energies were 0.5 eV off for Schottky and Frenkel pairs, nearly all in halides, and a like calculation of neutral oxygen vacancies was 0.8 eV off. All those tests but the oxygen vacancies' had VASP's energies for the supercells, and not our DFT code's. The cells weren't relaxed again in our DFT code, which would usually change the energies only slightly. A capture's relaxation and emission peak are more sensitive to that."}, "notes": ["The remaining notes are on the crystal's structure and ground state.", "With spin–orbit coupling a gap in r²SCAN is usually too narrow, so it needn't be nearer the real one than the gap without."], "caution": "Some of these results are doubtful; see the notes after them.", "structure": {"cell": {"a": 10.173, "b": 6.392, "c": 12.491, "beta": 102.99}, "sites": [["Ba", "4e", 0.1276, 0.0936, 0.3765], ["Bi", "4e", 0.273, 0.6493, 0.6283], ["Bi", "4e", 0.4834, 0.178, 0.6169], ["B", "4e", 0.0063, 0.1094, 0.1048], ["B", "4e", 0.1971, 0.1292, 0.659], ["B", "4e", 0.2166, 0.5842, 0.3276], ["B", "4e", 0.3879, 0.2049, 0.8297], ["O", "4e", 0.0556, 0.5818, 0.6374], ["O", "4e", 0.0889, 0.2353, 0.5766], ["O", "4e", 0.1264, 0.6641, 0.3996], ["O", "4e", 0.1323, 0.0083, 0.73], ["O", "4e", 0.2733, 0.5024, 0.0966], ["O", "4e", 0.2874, 0.7272, 0.7982], ["O", "4e", 0.2889, 0.2124, 0.2257], ["O", "4e", 0.313, 0.0653, 0.8885], ["O", "4e", 0.4385, 0.124, 0.4054], ["O", "4e", 0.4959, 0.0965, 0.7901]], "relaxed_in": "r²SCAN", "starting_structure": "a calculated one from the Materials Project"}, "values": {"host_band_gap_eV": 4.7, "stable_charges": [1, 0, -1], "transition_levels": [{"charges": "+1/0", "above_valence_band_eV": 2.13, "below_conduction_band_eV": 2.57}, {"charges": "0/-1", "above_valence_band_eV": 2.34, "below_conduction_band_eV": 2.36}], "formation_energy_with_fermi_level_at_valence_band_top_eV": {"+1": -0.66, "0": 1.47, "-1": 3.81}, "formation_energy_with_fermi_level_in_mid_gap_eV": 1.46, "growth_for_these_energies": {"favours_the_defect": "most", "chemical_potentials_from_elements_at_0_K_eV": {"Sn": -0.99, "Bi": 0.0}, "in_equilibrium_with": ["elemental Bi", "solid BaB₄O₇ from the Materials Project", "solid SnO₂ from the Materials Project"]}, "unpaired_electrons": {"+1": 0, "0": 1, "-1": 0}, "capture_of_a_carrier": {"charge_before": 0, "captures": "electron", "zero_phonon_line_eV": 2.36, "relaxation_energy_eV": 1.32, "mean_phonon_energy_meV": 67, "huang_rhys_factor": 19.6, "classical_barrier_to_nonradiative_capture_eV": 0.2, "emission_peak_if_radiative_eV": 1.04, "emission_width_at_300_K_eV": 0.76}}, "ground_state": {"method": "r²SCAN", "program": "our DFT code", "energy_above_hull_meV_per_atom": 0, "magnetic_order": "none"}, "notes_on_the_results": {"notes": ["Charges from +1 to −1 were calculated, in a supercell of 136 atoms whose images lie 12.0 Å apart. There, at one mean-value k-point, away from Γ, VASP relaxed ten defect structures with PBEsol, and then, with r²SCAN, the best at each charge that the defect held. A relaxation stops, often at its first step in the second functional, once it is predicted to gain under 4 meV more in the first or 8 meV in the second, and that gain is counted. One that runs out of steps may have up to 50 meV left. The size correction (after Kumagai and Oba) uses a static permittivity of 11.1 to 16.0 by axis. Of two sites it is on the one that is lowest at a charge of −1, by 0.13 eV in PBEsol. Its other charges were started only there, and on another site its levels may differ.", "Aligned by the mean electrostatic potential, HSE06's valence-band top lies 0.59 eV below r²SCAN's, and its conduction-band bottom 0.22 eV above r²SCAN's, whose gap is 3.89 eV with the supercell's settings. These values leave out spin–orbit coupling, which narrows the ground state's gap by 0.41 eV. Unless it is said below, a deep level stays put while those edges move, so its depth changes by that edge's shift.", "The formation energies and levels are from single points in our DFT code with r²SCAN, at the same k-point, on the structures that VASP relaxed: the perfect cell's and the defect's at charges of +1, 0 and −1. The elements' energies are our DFT code's too, as the chemical potentials are. The structures, the spins, the orbitals that decide which states count and the relaxation that follows a capture are VASP's. So are r²SCAN's own gap and band edges above, and the energy by which the perfect crystal traps a carrier, which therefore compares only roughly with the energies here.", "At a charge of −1, it has 5 O at 2.19 to 2.67 Å, where Bi had 5 O at 2.15 to 2.60 Å. At a charge of 0, with one unpaired electron and 45% of the atoms' spin on one Sn, it has 5 O at 2.06 to 2.55 Å, where Bi had 5 O at 2.15 to 2.60 Å. At a charge of +1, it has 5 O at 2.00 to 2.26 Å, where Bi had 5 O at 2.15 to 2.60 Å, and lies 0.5 Å off the site.", "At a charge of 0 the defect can capture an electron from the conduction-band bottom, which frees 2.36 eV. The atoms then move, by 4.0 amu^½ Å in mass-weighted distance, and give 1.32 eV to phonons, so the emission peaks at 1.04 eV. Of that relaxation, 0.32 eV is the correction for the cell's size, mostly for the ions' polarisation beyond it. The motion and its forces are only those within the cell. By the forces that set off that motion, the phonons' mean energy is 67 meV, and so the Huang–Rhys factor is 20. That makes the band 0.70 eV wide at half its height in the cold, and 0.76 eV at 300 K. The two states' parabolas cross 0.20 eV up, which is the classical barrier to capture without light. Any error in HSE06's gap passes into these energies. Stiff modes rule the phonons' mean energy, so the Huang–Rhys factor is a lower bound. The electron is taken from its band's edge, though by this method it first traps itself in this crystal, by 0.56 eV, which would lower the zero-phonon line by as much. In our tests in GaN, this method's emission peaks were 0.15 to 0.9 eV too low.", "O₂ is taken as no richer than at 1000 K and 1 bar, and all else is at 0 K. With the Fermi level less than 0.66 eV above the valence-band top, or less than 0.89 eV below the conduction-band bottom, its energy is below zero, so it would form until it had pushed the Fermi level back.", "The charge 0 is stable by only 0.10 eV, which is within this method's error, so it may not be stable at all. Only the nearest neighbours are listed, so longer bonds may be left out. In such a compound of Bi, HSE06's gap may be too wide as well as too narrow, and the levels' depths err with it. The edges' error also passes into the formation energies of charged states, and of those with a shallow or localised carrier.", "The remaining notes are on the crystal's structure and ground state.", "The ground state's band edges weren't searched for again with spin–orbit coupling, so its gap with that may be too wide.", "Without spin–orbit coupling, a wide gap in r²SCAN of an oxide of Bi is typically within about 10% of the measured edge of absorption."]}, "run_times": {"this_property": ["Our DFT code, r²SCAN single point (68 atoms, 18 k-points): 20 s on 16 vCPUs (AMD EPYC).", "Our DFT code, r²SCAN single point, 4 runs (136 atoms, 1 k-point): from 64 s (charged cell) to 2.0 min (spin-polarised) on 4 vCPUs (Intel Xeon), summing to 5.9 min.", "Our DFT code, HSE06 single point with band energies (68 atoms, 12 k-points, bands at 2 k-points): 6.1 min on 32 vCPUs (AMD EPYC).", "Our DFT code, r²SCAN single point with band energies (68 atoms, 30 k-points, bands at 4 k-points): 18 s on 16 vCPUs (AMD EPYC).", "Our DFT code, r²SCAN DFPT Γ-point phonons, permittivity and Born charges with their ground state (68 atoms, 18 k-points, further k-points of its own for the field's response): 7.0 min on 16 vCPUs (AMD EPYC).", "pydefect, finite-size charge corrections, 12 runs: 2 to 6 s each on 4 vCPUs, summing to 45 s.", "Its runs, timed or not, include those on the perfect crystal, and any on an element, but not those behind its hull of competing phases."]}}